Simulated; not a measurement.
{"material": "NbO on InGaP₂(001)", "family": "metallic compounds on III–V and II–VI semiconductors", "design": {"semiconductor": "InGaP2", "face": "(001)", "contact": "NbO"}, "name": "NbO on InGaP₂(001)", "semiconductor": "InGaP2", "semiconductor_face": "(001)", "contact": "NbO", "contact_structure": "relaxed from COD 1010410", "contact_space_group": "Pm-3m", "spin": "none, so any magnetic order is left out", "terminating_element": null, "segregated_element": null, "method": "Periodic cells of alternating semiconductor and contact, each with two interfaces and its own orientation of the contact, which takes the strain. The learned potential PET-MAD chose each cell's endings and arrangement. Our DFT code then relaxed all but the semiconductor's middle in r²SCAN (PAW, 480 eV). A barrier joins r²SCAN's Fermi level to the bulk's HSE06 band edges through the electrostatic potential in that middle, with spin–orbit coupling in the valence edge. It and the interface energy are means of the cell's two interfaces. The interface energy is against the bulk semiconductor and the strained contact, whose strain energy is the learned potential's, at the chemical potentials given, which are in the middle of any range that is left free, and against the pure element for any added atoms. That with no reservoir has each cell at the potentials that favour it least, of those that the two crystals allow with the difference between the two mixed elements held as given. A relaxation has settled once its forces are under 0.12 eV/Å and the next step promises under 0.03 eV, or once they are under 0.35 eV/Å and two steps have gained under 0.03 eV.", "check_against_measurements": {"summary": "This method failed its comparison with measurements on such contacts. Against 47 published barriers of cleanly laid contacts on III–V crystals, nearly all pure metals and two on an antimony-covered face, it was 0.30 eV off (root mean square), and 0.19 eV too low on average. The difference between two contacts on one crystal was 0.22 eV off, which is worse than the 0.17 eV of predicting none, though the difference between two semiconductors under one metal did beat that. These compounds, the ordered alloys and interface energies are unchecked. So these values are this method's, and aren't known to be a real contact's.", "properties": {}}, "notes": ["every interface is clean and at 0 K; the search lets the outer 3 to 4 Å of each crystal mix, which for a reactive metal can take up most or all of the contact, as that may be only 11 Å thick", "the search is short and can miss the lowest arrangement, and the barriers have no image lowering or band bending", "the k-mesh is shifted to leave out the zone's centre, so states at a band's very edge aren't sampled; a negative barrier means that the Fermi level lies in the band, and its size is rough", "VASP supplied the band edges' small steps from the k-mesh to the true extrema, and the spin–orbit shift", "the two mixed elements' chemical potentials differ as the energies of formation of InP and GaP do, or as nearly as the contact allows", "InGaP₂ is an ordered crystal, which stands for the alloy with equal parts"], "caution": "Some of these results are doubtful; see the notes after them.", "electron_barrier_eV": 1.07, "hole_barrier_eV": 0.67, "hse06_band_gap_eV": 1.73, "interface_energy_J_per_m2": -0.61, "interface_energy_with_no_reservoir_J_per_m2": 0.87, "values_are": "means over the cells", "cells_without_a_result": 0, "barrier_standard_error_eV": 0.36, "barrier_standard_error_is": "from the difference between a cell's two interfaces", "chemical_potentials_against_the_elements_eV": {"In": -0.35, "Ga": -0.64, "P": -0.35, "Nb": -2.22, "O": -2.22}, "cells": [{"contact_face": "(110)", "contact_strains_percent": [0.7, -5.1], "area_angstrom2": 96.1, "formula": "Ga30In24Nb52O60P54", "electron_barrier_eV": 1.07, "hole_barrier_eV": 0.67, "interface_energy_J_per_m2": -0.61, "rough_electron_barriers_at_the_semiconductors_upper_and_lower_faces_from_the_field_in_its_middle_eV": [1.43, 0.7], "k_mesh": [4, 2, 1], "largest_force_eV_per_angstrom": 0.09, "relaxation_settled": true, "thickest_mixed_layer_angstrom": 0.0, "contact_atoms": 112, "contact_atoms_over_3.6_angstrom_from_the_semiconductors": 76, "structure_from_the_learned_potential": {"lattice_angstrom": [[8.004, 0.0, 0.0], [0.0, 12.006, 0.0], [-1.977, 5.97, 40.628]], "species": ["O", "O", "Nb", "Nb", "Nb", "Nb", "O", "O", "Nb", "Nb", "O", "Nb", "Nb", "O", "O", "O", "Nb", "Nb", "O", "O", "Nb", "Nb", "O", "O", "O", "O", "O", "O", "Ga", "Ga", "Ga", "Ga", "Ga", "Ga", "P", "P", "P", "P", "P", "P", "In", "In", "In", "In", "In", "In", "P", "P", "P", "P", "P", "P", "Ga", "Ga", "Ga", "Ga", "Ga", "Ga", "P", "P", "P", "P", "P", "P", "In", "In", "In", "In", "In", "In", "P", "P", "P", "P", "P", "P", "Ga", "Ga", "Ga", "Ga", "Ga", "Ga", "P", "P", "P", "P", "P", "P", "In", "In", "In", "In", "In", "In", "P", "P", "P", "P", "P", "P", "Ga", "Ga", "Ga", "Ga", "Ga", "Ga", "P", "P", "P", "P", "P", "P", "In", "In", "In", "In", "In", "In", "P", "P", "P", "P", "P", "P", "Ga", "Ga", "Ga", "Ga", "Ga", "Ga", "P", "P", "P", "P", "P", "P", "O", "O", "Nb", "Nb", "O", "O", "O", "O", "Nb", "Nb", "Nb", "Nb", "Nb", "Nb", "O", "O", "O", "O", "O", "O", "O", "O", "O", "O", "O", "O", "O", "O", "Nb", "Nb", "Nb", "Nb", "Nb", "Nb", "Nb", "Nb", "Nb", "Nb", "Nb", "Nb", "O", "O", "O", "O", "Nb", "Nb", "Nb", "Nb", "O", "O", "O", "O", "O", "O", "O", "O", "Nb", "Nb", "Nb", "Nb", "Nb", "Nb", "Nb", "Nb", "O", "O", "O", "O", "Nb", "Nb", "Nb", "Nb", "O", "O", "O", "O", "O", "O", "O", "O", "Nb", "Nb", "Nb", "Nb"], "cartesian_positions_angstrom": [[-0.003, 6.025, -17.014], [3.999, 6.025, -17.013], [2.002, 9.022, -16.862], [6.005, 9.022, -16.862], [2.003, 3.03, -16.86], [6.006, 3.03, -16.86], [3.999, 0.022, -16.797], [8.001, 0.022, -16.797], [4.003, 7.587, -15.532], [8.005, 7.586, -15.532], [2.002, 7.457, -15.546], [0.004, 4.467, -15.535], [4.006, 4.467, -15.535], [6.004, 7.457, -15.546], [2.003, 4.597, -15.538], [6.005, 4.597, -15.538], [4.004, 1.694, -15.364], [8.006, 1.694, -15.364], [6.004, 1.588, -15.386], [2.002, 1.588, -15.386], [0.0, 10.357, -15.371], [4.002, 10.357, -15.371], [6.003, 10.462, -15.379], [2.001, 10.462, -15.379], [4.0, 3.231, -13.954], [-0.002, 3.231, -13.954], [4.0, 8.81, -13.95], [-0.002, 8.809, -13.95], [0.009, 0.017, -12.934], [4.011, 0.017, -12.934], [4.002, 7.434, -12.564], [0.0, 7.434, -12.564], [4.003, 4.6, -12.559], [8.005, 4.6, -12.559], [6.011, 0.01, -11.554], [2.009, 0.01, -11.553], [6.005, 7.927, -11.385], [2.003, 7.926, -11.384], [6.005, 4.096, -11.386], [2.003, 4.096, -11.385], [6.006, 10.039, -9.947], [2.004, 10.039, -9.947], [6.004, 1.987, -9.946], [2.002, 1.987, -9.946], [6.002, 6.01, -9.732], [2.0, 6.01, -9.732], [0.002, 10.016, -8.381], [4.005, 10.016, -8.381], [0.0, 2.001, -8.381], [4.003, 2.001, -8.381], [4.002, 6.008, -8.235], [-0.001, 6.008, -8.235], [0.003, 0.006, -7.05], [0.002, 3.976, -7.005], [0.003, 8.041, -7.006], [4.005, 12.012, -7.05], [4.004, 3.976, -7.005], [4.005, 8.041, -7.006], [6.006, -0.0, -5.735], [6.006, 3.986, -5.71], [6.006, 8.019, -5.711], [2.004, 12.006, -5.735], [2.003, 3.986, -5.71], [2.004, 8.02, -5.71], [6.003, 10.005, -4.164], [6.003, 2.001, -4.164], [6.003, 6.003, -4.164], [2.001, 10.005, -4.164], [2.001, 2.001, -4.164], [2.001, 6.003, -4.164], [8.004, 10.005, -2.616], [0.0, 2.001, -2.616], [0.0, 6.003, -2.616], [4.002, 10.005, -2.616], [4.002, 2.001, -2.616], [4.002, 6.003, -2.616], [0.0, 0.0, -1.308], [0.0, 4.002, -1.308], [0.0, 8.004, -1.308], [4.002, 12.006, -1.308], [4.002, 4.002, -1.308], [4.002, 8.004, -1.308], [6.003, 0.0, 0.0], [6.003, 4.002, 0.0], [6.003, 8.004, 0.0], [2.001, 12.006, 0.0], [2.001, 4.002, 0.0], [2.001, 8.004, 0.0], [6.003, 10.005, 1.549], [6.003, 2.001, 1.549], [6.003, 6.003, 1.549], [2.001, 10.005, 1.549], [2.001, 2.001, 1.549], [2.001, 6.003, 1.549], [8.004, 10.005, 3.098], [0.0, 2.001, 3.098], [0.0, 6.003, 3.098], [4.002, 10.005, 3.098], [4.002, 2.001, 3.098], [4.002, 6.003, 3.098], [0.0, 0.0, 4.406], [0.0, 4.002, 4.406], [0.0, 8.004, 4.406], [4.002, 12.006, 4.406], [4.002, 4.002, 4.406], [4.002, 8.004, 4.406], [6.003, -0.007, 5.696], [6.004, 4.037, 5.71], [6.004, 7.96, 5.708], [2.001, 11.999, 5.696], [2.002, 4.037, 5.71], [2.002, 7.96, 5.708], [6.001, 9.976, 7.228], [1.999, 9.976, 7.228], [1.999, 2.02, 7.226], [6.001, 2.02, 7.226], [6.003, 6.0, 7.355], [2.001, 6.0, 7.355], [8.002, 9.961, 8.745], [4.0, 9.961, 8.745], [4.0, 2.025, 8.744], [8.002, 2.025, 8.744], [4.002, 5.992, 8.927], [-0.0, 5.992, 8.927], [4.009, 11.996, 9.964], [0.007, 11.995, 9.964], [0.003, 3.926, 10.208], [4.005, 3.926, 10.208], [4.002, 8.056, 10.206], [0.0, 8.056, 10.206], [6.011, 11.989, 11.212], [2.009, 11.989, 11.212], [2.003, 3.803, 11.525], [6.005, 3.803, 11.525], [2.0, 8.18, 11.526], [6.002, 8.18, 11.526], [7.993, 5.988, 12.686], [3.991, 5.989, 12.685], [5.807, 5.991, 12.772], [1.805, 5.991, 12.772], [0.006, 1.547, 13.201], [4.008, 1.547, 13.201], [0.005, 10.431, 13.205], [4.007, 10.431, 13.205], [2.007, 1.561, 13.185], [6.009, 1.561, 13.185], [6.007, 10.418, 13.185], [2.005, 10.418, 13.185], [0.011, 11.994, 14.531], [4.013, 11.994, 14.531], [6.027, 5.994, 14.66], [2.025, 5.994, 14.661], [2.01, 2.973, 14.704], [6.012, 2.973, 14.705], [6.014, 9.012, 14.709], [2.012, 9.012, 14.709], [4.023, 7.508, 16.188], [0.021, 7.508, 16.188], [4.017, 10.578, 16.227], [0.015, 10.579, 16.227], [4.017, 1.411, 16.219], [0.015, 1.411, 16.219], [0.021, 4.472, 16.181], [4.023, 4.472, 16.181], [2.017, 1.535, 16.152], [6.023, 7.596, 16.122], [6.019, 1.536, 16.153], [2.021, 7.596, 16.122], [2.022, 4.388, 16.121], [6.024, 4.388, 16.121], [2.017, 10.441, 16.164], [6.019, 10.441, 16.165], [4.024, 3.018, 17.615], [4.023, 8.967, 17.618], [0.021, 3.018, 17.615], [0.02, 8.967, 17.618], [6.017, -0.009, 17.695], [6.02, 5.992, 17.612], [2.015, -0.009, 17.695], [2.018, 5.992, 17.612], [6.021, 10.516, 19.201], [6.022, 4.497, 19.111], [2.019, 10.518, 19.203], [2.02, 4.499, 19.113], [4.02, 1.505, 19.186], [4.022, 7.519, 19.191], [0.018, 1.505, 19.186], [0.02, 7.519, 19.191], [4.019, 10.484, 19.181], [4.019, 4.471, 19.18], [0.017, 10.484, 19.181], [0.017, 4.471, 19.18], [6.022, 1.463, 19.21], [6.024, 7.471, 19.129], [2.02, 1.461, 19.212], [2.022, 7.469, 19.13], [4.023, 11.995, 20.668], [4.029, 5.993, 20.68], [0.022, 11.995, 20.668], [0.028, 5.993, 20.68], [6.02, 8.943, 20.683], [6.02, 3.048, 20.683], [2.018, 8.943, 20.682], [2.018, 3.047, 20.683], [6.025, 7.454, 22.266], [6.024, 1.486, 22.145], [2.023, 7.453, 22.265], [2.022, 1.484, 22.144], [4.024, 10.445, 22.121], [4.023, 4.489, 22.182], [0.022, 10.445, 22.121], [0.021, 4.489, 22.182], [4.023, 7.498, 22.178], [4.022, 1.544, 22.116], [0.021, 7.498, 22.178], [0.02, 1.544, 22.116], [6.025, 10.491, 22.159], [6.025, 4.523, 22.281], [2.023, 10.493, 22.157], [2.023, 4.524, 22.28]]}, "structure_relaxed_in_r2scan": {"lattice_angstrom": [[8.004, 0.0, 0.0], [0.0, 12.006, 0.0], [-1.99, 6.001, 40.629]], "species": ["O", "O", "Nb", "Nb", "Nb", "Nb", "O", "O", "Nb", "Nb", "O", "Nb", "Nb", "O", "O", "O", "Nb", "Nb", "O", "O", "Nb", "Nb", "O", "O", "O", "O", "O", "O", "Ga", "Ga", "Ga", "Ga", "Ga", "Ga", "P", "P", "P", "P", "P", "P", "In", "In", "In", "In", "In", "In", "P", "P", "P", "P", "P", "P", "Ga", "Ga", "Ga", "Ga", "Ga", "Ga", "P", "P", "P", "P", "P", "P", "In", "In", "In", "In", "In", "In", "P", "P", "P", "P", "P", "P", "Ga", "Ga", "Ga", "Ga", "Ga", "Ga", "P", "P", "P", "P", "P", "P", "In", "In", "In", "In", "In", "In", "P", "P", "P", "P", "P", "P", "Ga", "Ga", "Ga", "Ga", "Ga", "Ga", "P", "P", "P", "P", "P", "P", "In", "In", "In", "In", "In", "In", "P", "P", "P", "P", "P", "P", "Ga", "Ga", "Ga", "Ga", "Ga", "Ga", "P", "P", "P", "P", "P", "P", "O", "O", "Nb", "Nb", "O", "O", "O", "O", "Nb", "Nb", "Nb", "Nb", "Nb", "Nb", "O", "O", "O", "O", "O", "O", "O", "O", "O", "O", "O", "O", "O", "O", "Nb", "Nb", "Nb", "Nb", "Nb", "Nb", "Nb", "Nb", "Nb", "Nb", "Nb", "Nb", "O", "O", "O", "O", "Nb", "Nb", "Nb", "Nb", "O", "O", "O", "O", "O", "O", "O", "O", "Nb", "Nb", "Nb", "Nb", "Nb", "Nb", "Nb", "Nb", "O", "O", "O", "O", "Nb", "Nb", "Nb", "Nb", "O", "O", "O", "O", "O", "O", "O", "O", "Nb", "Nb", "Nb", "Nb"], "cartesian_positions_angstrom": [[0.0, 6.004, -17.02], [4.002, 6.004, -17.02], [2.001, 8.998, -16.874], [6.002, 8.998, -16.874], [2.001, 3.011, -16.874], [6.002, 3.011, -16.874], [4.002, 0.001, -16.819], [8.004, 0.001, -16.819], [4.002, 7.552, -15.52], [8.004, 7.552, -15.519], [2.001, 7.446, -15.547], [-0.0, 4.458, -15.52], [4.002, 4.458, -15.52], [6.003, 7.446, -15.547], [2.001, 4.562, -15.545], [6.003, 4.562, -15.545], [4.002, 1.652, -15.364], [8.004, 1.653, -15.363], [6.003, 1.556, -15.414], [2.0, 1.556, -15.414], [-0.0, 10.357, -15.366], [4.002, 10.358, -15.367], [6.003, 10.451, -15.412], [2.0, 10.451, -15.412], [4.002, 3.199, -13.969], [-0.0, 3.201, -13.969], [4.002, 8.807, -13.97], [-0.0, 8.805, -13.97], [0.0, -0.0, -12.994], [4.002, -0.0, -12.994], [4.002, 7.44, -12.581], [-0.0, 7.438, -12.579], [4.002, 4.565, -12.58], [8.004, 4.567, -12.578], [6.003, -0.002, -11.616], [2.001, -0.002, -11.616], [6.002, 7.916, -11.394], [2.001, 7.916, -11.394], [6.002, 4.089, -11.392], [2.001, 4.089, -11.392], [6.003, 10.042, -9.969], [2.002, 10.042, -9.969], [6.003, 1.961, -9.969], [2.002, 1.961, -9.969], [6.002, 6.003, -9.739], [2.001, 6.003, -9.74], [0.0, 10.009, -8.4], [4.002, 10.009, -8.399], [0.0, 1.994, -8.4], [4.003, 1.994, -8.399], [4.002, 6.002, -8.241], [-0.0, 6.002, -8.242], [-0.0, -0.001, -7.06], [-0.0, 3.964, -7.014], [-0.0, 8.04, -7.014], [4.002, 12.005, -7.06], [4.002, 3.964, -7.014], [4.002, 8.04, -7.013], [6.003, 0.0, -5.742], [6.003, 3.989, -5.717], [6.003, 8.018, -5.717], [2.0, 12.006, -5.742], [2.001, 3.989, -5.717], [2.001, 8.018, -5.717], [6.003, 10.005, -4.164], [6.003, 2.001, -4.164], [6.003, 6.003, -4.164], [2.001, 10.005, -4.164], [2.001, 2.001, -4.164], [2.001, 6.003, -4.164], [8.004, 10.005, -2.616], [0.0, 2.001, -2.616], [0.0, 6.003, -2.616], [4.002, 10.005, -2.616], [4.002, 2.001, -2.616], [4.002, 6.003, -2.616], [0.0, 0.0, -1.308], [0.0, 4.002, -1.308], [0.0, 8.004, -1.308], [4.002, 12.006, -1.308], [4.002, 4.002, -1.308], [4.002, 8.004, -1.308], [6.003, 0.0, 0.0], [6.003, 4.002, 0.0], [6.003, 8.004, 0.0], [2.001, 12.006, 0.0], [2.001, 4.002, 0.0], [2.001, 8.004, 0.0], [6.003, 10.005, 1.549], [6.003, 2.001, 1.549], [6.003, 6.003, 1.549], [2.001, 10.005, 1.549], [2.001, 2.001, 1.549], [2.001, 6.003, 1.549], [8.004, 10.005, 3.098], [0.0, 2.001, 3.098], [0.0, 6.003, 3.098], [4.002, 10.005, 3.098], [4.002, 2.001, 3.098], [4.002, 6.003, 3.098], [0.0, 0.0, 4.406], [0.0, 4.002, 4.406], [0.0, 8.004, 4.406], [4.002, 12.006, 4.406], [4.002, 4.002, 4.406], [4.002, 8.004, 4.406], [6.002, 0.001, 5.706], [6.003, 4.052, 5.712], [6.003, 7.956, 5.712], [2.0, 12.007, 5.707], [2.001, 4.052, 5.713], [2.001, 7.956, 5.713], [6.0, 9.975, 7.223], [1.998, 9.975, 7.224], [1.998, 2.033, 7.223], [6.0, 2.033, 7.222], [6.01, 6.004, 7.362], [2.008, 6.004, 7.362], [8.0, 9.962, 8.752], [3.998, 9.962, 8.752], [3.999, 2.046, 8.75], [8.0, 2.046, 8.751], [4.01, 6.002, 8.933], [0.007, 6.002, 8.933], [4.001, 12.007, 9.945], [-0.002, 12.007, 9.945], [0.009, 3.946, 10.216], [4.012, 3.946, 10.216], [4.013, 8.06, 10.215], [0.01, 8.06, 10.215], [6.002, 12.005, 11.225], [2.0, 12.005, 11.224], [2.01, 3.798, 11.557], [6.012, 3.797, 11.558], [2.012, 8.207, 11.556], [6.014, 8.208, 11.557], [8.009, 6.003, 12.696], [4.007, 6.003, 12.695], [5.837, 6.002, 12.806], [1.836, 6.002, 12.806], [0.005, 1.587, 13.242], [4.005, 1.587, 13.242], [0.005, 10.416, 13.242], [4.005, 10.416, 13.242], [2.004, 1.598, 13.192], [6.006, 1.596, 13.195], [6.006, 10.408, 13.194], [2.004, 10.406, 13.19], [0.009, 12.005, 14.593], [4.009, 12.005, 14.592], [6.021, 6.002, 14.693], [2.019, 6.002, 14.694], [2.01, 3.012, 14.744], [6.012, 3.012, 14.743], [6.012, 8.991, 14.742], [2.01, 8.991, 14.744], [4.013, 7.505, 16.237], [0.01, 7.505, 16.237], [4.011, 10.574, 16.247], [0.009, 10.574, 16.247], [4.011, 1.429, 16.247], [0.009, 1.429, 16.247], [0.01, 4.495, 16.235], [4.013, 4.495, 16.235], [2.01, 1.551, 16.162], [6.013, 7.595, 16.159], [6.012, 1.551, 16.158], [2.011, 7.595, 16.158], [2.011, 4.408, 16.16], [6.013, 4.408, 16.161], [2.01, 10.45, 16.165], [6.012, 10.45, 16.161], [4.013, 3.015, 17.654], [4.013, 8.988, 17.653], [0.011, 3.015, 17.654], [0.011, 8.988, 17.653], [6.013, -0.002, 17.716], [6.014, 6.001, 17.674], [2.011, -0.002, 17.716], [2.012, 6.001, 17.671], [6.013, 10.527, 19.203], [6.014, 4.535, 19.162], [2.011, 10.522, 19.202], [2.011, 4.532, 19.159], [4.012, 1.515, 19.195], [4.012, 7.534, 19.224], [0.01, 1.515, 19.195], [0.01, 7.534, 19.223], [4.012, 10.484, 19.197], [4.012, 4.467, 19.225], [0.01, 10.484, 19.197], [0.01, 4.467, 19.225], [6.013, 1.474, 19.205], [6.014, 7.464, 19.168], [2.011, 1.479, 19.205], [2.011, 7.466, 19.164], [4.01, 12.004, 20.662], [4.011, 6.002, 20.706], [0.013, 12.004, 20.662], [0.012, 6.002, 20.706], [6.014, 8.972, 20.701], [6.014, 3.029, 20.7], [2.012, 8.97, 20.701], [2.012, 3.031, 20.7], [6.013, 7.458, 22.286], [6.013, 1.497, 22.176], [2.011, 7.463, 22.288], [2.011, 1.502, 22.177], [4.012, 10.48, 22.135], [4.012, 4.484, 22.179], [0.01, 10.48, 22.135], [0.01, 4.484, 22.179], [4.012, 7.517, 22.181], [4.012, 1.52, 22.135], [0.01, 7.517, 22.181], [0.01, 1.52, 22.135], [6.013, 10.503, 22.18], [6.013, 4.543, 22.292], [2.011, 10.498, 22.182], [2.011, 4.537, 22.294]]}}], "notes_on_the_results": {"notes": ["a negative interface energy may mean that the two crystals gain by reacting, or may come from where a free chemical potential was put in its range. The barrier is that of the arrangements found, and another search could give a different one", "the search could add or remove atoms at the chemical potentials given, as if from a reservoir, and the interface energy includes what that gained; had the two crystals been their only source, with pure elements left over or the alloy's proportions shifted, the same cells would give 0.87 J/m², or less if those elements reacted in turn", "along (001) this ordered alloy is a stack of pure planes, and the search tried only three of each face's four endings, so which parent compound's layer meets the contact, and a surplus of up to a plane, may come from that limit or from only a slight preference"]}, "run_times": ["structure search with the learned potential PET-MAD, 5 runs (155 to 220 atoms): 605 to 1,019 s each on 16 vCPUs (AMD EPYC, Intel Xeon).", "r²SCAN relaxation in our DFT code (220 atoms): 556 s on 16 vCPUs (AMD EPYC).", "r²SCAN single point in our DFT code (220 atoms): 314 s on 60 vCPUs (AMD EPYC)."]}